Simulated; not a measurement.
{"fragment": "Si(CH3)(OH)", "formula": "SiCH4O", "face": "Ru(0001)", "about": "Part of a network of reactions for the thermal atomic layer deposition of Ru on itself. The slab was cut from the crystal at rev-vdW-DF2's lattice (a = 2.711, c = 4.276 Å), and is 6.4 Å thick, with its lowest 50% of atoms held. In rev-vdW-DF2's tests of this slab with Cl, CO and an adatom, a finer k-mesh than the energies' moved an energy of adsorption by up to 0.01 eV (0.5%), a wider cell (where the site was the same) by 0.01 eV (0.6%), and more held layers by 0.07 eV (3.3%), where the percentages are of those energies' mean size.", "method": "Plane-wave PAW DFT. rev-vdW-DF2 made the structures and vibrations, from starts that learned potentials proposed, and r²SCAN+rVV10, optB88-vdW and RPBE are single points on those structures. optB88-vdW is close kin to rev-vdW-DF2, so their agreement shows little, and RPBE has no dispersion, so it binds large fragments too weakly. A star marks what is adsorbed. Each fragment is alone in its cell on a clean face, where a film that grows is crowded and rough. Energies are electronic, with no zero-point energy unless they say so. The slab is Ru64, with its lowest 32 atoms held, in a cell of 1.02 nm² by 25 Å, with a dipole correction. Its k-mesh is 2×2 shifted for structures and 3×3 shifted for energies, which are extrapolated from a Gaussian smearing of 0.2 eV. Each energy had a search for lower electronic states. rev-vdW-DF2's also tested for a magnet, and the other methods have spin only where it found one. Free molecules and solids were relaxed in rev-vdW-DF2 too, in cells and meshes of their own, and each method has one cutoff for them and the slab. Atoms count as bonded within 1.22 times the sum of their covalent radii plus 0.1 Å, and hollows of different stacking aren't told apart. Wavenumbers are with the slab held still, so by the reduced mass the stretch of a bond to one of its atoms is too low, by up to about half where that atom is much the lighter.", "search": "The learned potential PET-MAD relaxed 112 starts, which were made by docking it at random sites. It then tried 64 changes to the lowest. Another learned potential relaxed 144 more starts. DFT relaxed 5 of the proposed structures.", "known_errors": ["Against 9 binding energies of H, O and small molecules on Ru, Rh and Ir, derived from measurements, the mean absolute error was 0.33 eV (29% of the mean size) in rev-vdW-DF2, 0.49 (43%) in r²SCAN+rVV10, 0.33 (29%) in optB88-vdW and 0.29 (25%) in RPBE. In rev-vdW-DF2, all of them were too strong. RPBE's error is mostly that of NH₃ and two alkanes, which it binds too weakly or not at all. In rev-vdW-DF2, 7 differences between them of over 0.2 eV (0.61 on average) were 25% off, and 100% had the right sign. So rev-vdW-DF2 missed our pass mark (0.2 eV and 25%, with differences under 50% off and 85% right in sign). Trends between faces are barely tested. No measured case had a halogen, a precursor or a large ligand, or was on Mo or a compound.", "A random 75 early fragments were searched again, about three times as hard and from another seed. In rev-vdW-DF2 that found a state over 0.1 eV lower (3% of a mean formation energy) in 6 of them, by at most 0.8 eV. The larger ones among them had had about 50 to 65 starts on PET-MAD, where later ones have 112."], "formation_energy_eV": {"reaction": "CH4(g) + SiH4(g) + H2O(g) → Si(CH3)(OH)* + 3 H2(g)", "rev-vdW-DF2": -2.28, "r²SCAN+rVV10": -2.5, "optB88-vdW": -2.23, "RPBE": -1.27, "range": "1.23 eV, 59% of their mean size (0.27 eV without RPBE)", "signs": "agree"}, "in_rev-vdW-DF2": {"bonded": "Si to 3 Ru; O to 1 Ru", "bonds_to_the_slab_Å": {"Si5–Ru(s)": [2.38, 2.39, 2.78], "O6–Ru(s)": [2.25]}, "own_bonds_Å": {"C1–H2": 1.1, "C1–H3": 1.1, "C1–H4": 1.1, "C1–Si5": 1.88, "Si5–O6": 1.76, "O6–H7": 0.98}, "bader_charge_e": 0.32, "bader_charges_e": {"C1": -0.72, "H2": 0.03, "H3": 0.03, "H4": 0.02, "Si5": 1.71, "O6": -1.31, "H7": 0.56}, "work_function_eV": {"clean": 5.3, "with_it": 4.67}, "d_band_centre_of_the_bonded_atoms_when_clean_eV": -1.46, "largest_move_of_a_slab_atom_Å": 0.08, "wavenumbers_cm-1": "84 92 125 142 154 206 263 337 505 626 694 706 753 817 1215 1389 1393 2933 3011 3032 3601", "poses_and_their_eV_above_it_on_the_structures_mesh": [["Si to 3 Ru; O to 1 Ru", 0.0], ["Si to 3 Ru", 0.14], ["Si to 3 Ru", 0.19]], "structure_Å": "C1 0.00 0.00 3.62; H2 0.95 0.54 3.51; H3 -0.70 0.62 4.21; H4 0.19 -0.94 4.16; Si5 -0.73 -0.35 1.93; O6 -2.25 -1.16 2.26; H7 -2.21 -2.03 2.69; Ru(s) -2.49 -1.38 0.04; Ru(s) 0.30 -1.40 0.04; Ru(s) -1.11 1.05 0.04"}, "run_times": ["a search for a fragment's poses with the learned potential PET-MAD (71 atoms): 464 s on 16 vCPUs (Intel Xeon).", "relaxations with a learned potential, and not DFT (71 atoms): 28 s on one shared H100.", "rev-vdW-DF2 relaxation of a slab, 6 runs (64 to 71 atoms): 29 to 651 s each on 16 vCPUs (AMD EPYC, Intel Xeon).", "rev-vdW-DF2 single point on a slab, with a search for lower electronic states, 3 runs (64 to 71 atoms): 18 to 939 s each on 16 vCPUs (AMD EPYC, Intel Xeon).", "r²SCAN+rVV10 single point on a slab, with a search for lower electronic states, 2 runs (64 to 71 atoms): 115 to 152 s each on 16 vCPUs (AMD EPYC).", "optB88-vdW single point on a slab, with a search for lower electronic states, 2 runs (64 to 71 atoms): 35 to 83 s each on 16 vCPUs (AMD EPYC, Intel Xeon).", "RPBE single point on a slab, with a search for lower electronic states, 2 runs (64 to 71 atoms): 31 to 115 s each on 16 vCPUs (AMD EPYC, Intel Xeon).", "rev-vdW-DF2 force constants of an adsorbate by finite differences in the DFT code, 2 runs (71 atoms): 434 to 537 s each on 16 vCPUs (AMD EPYC, Intel Xeon)."]}